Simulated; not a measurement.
{"formula": "ZrNb2Pd9", "space_group": "I4/mmm", "property": "Bader charges", "method": {"name": "r²SCAN, with Bader's analysis of the density", "program": "our DFT code", "known_error": "In our tests on over 100 crystals, our DFT code's and VASP's mean charges of an element differed by 0.01 e in the median, and by about 0.3 e at most, in perchlorates, where our DFT code's match a calculation with all the electrons."}, "notes": ["Sites are numbered by element in the order of the structure's list, and are given only where an element's atoms differ by 0.05 e or more.", "A Bader charge is not an oxidation state: in a salt it's usually smaller, and in an alloy it also counts how the atoms share the space.", "Our own script averages the atoms' charges, and gives any maximum of the density on a bond between two like atoms of a non-metal or metalloid to those atoms.", "Electrons between the atoms, as in an electride, count as an atom's unless the density has a maximum there."], "values": {"mean_charges_e": {"Zr": 1.79, "Nb": 1.5, "Pd": -0.53}, "charges_of_unlike_sites_e": {"Pd1": -0.65, "Pd2": -0.48, "Pd3": -0.5, "Pd4": -0.54}, "mean_basin_volumes_Å3": {"Zr": 12.6, "Nb": 12.9, "Pd": 16.5}}, "structure": {"cell": {"a": 3.928, "c": 24.176}, "sites": [["Zr", "2a", 0, 0, 0], ["Nb", "4e", 0, 0, 0.3331], ["Pd", "2b", 0, 0, 0.5], ["Pd", "4d", 0, 0.5, 0.25], ["Pd", "4e", 0, 0, 0.1683], ["Pd", "8g", 0, 0.5, 0.0864]], "relaxed_in": "r²SCAN", "starting_structure": "a calculated one from the Materials Project"}, "ground_state": {"method": "r²SCAN", "program": "our DFT code", "energy_above_hull_meV_per_atom": 17, "magnetic_order": "none"}, "run_times": {"this_property": ["Our DFT code, r²SCAN single point with Bader charges (12 atoms, 484 k-points): 51 s on 4 vCPUs (AMD EPYC)."]}}